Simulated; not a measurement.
{"formula": "Fe7C3", "space_group": "Pnma", "property": "the elastic constants, and the bulk, shear and Young's moduli", "method": {"name": "small strains, starting from the crystal as relaxed in r²SCAN+rVV10", "program": "our DFT code", "run_in": "r²SCAN+rVV10", "as_run": ["Our DFT code strained the relaxed crystal, in r²SCAN+rVV10."], "in_general": "The cell is strained slightly along each independent direction, its atoms are relaxed, and the elastic constants are read from the stresses, in the ground state's own method and magnetic order. The moduli are Hill's means for a dense polycrystal at 0 K. They say how a perfect crystal gives at first, and nothing of when it yields or breaks. Our DFT code, VASP or ABINIT gives the forces and stresses, and our own scripts fit the constants to them. Outside our DFT code they also relax the atoms, and they correct VASP's stress for its cutoff."}, "notes": ["Our DFT code strained the relaxed crystal, in r²SCAN+rVV10."], "caution": "Some of these results are doubtful; see the notes after them.", "values": {"bulk_modulus_in_GPa": 256, "shear_modulus_in_GPa": 95, "Young's_modulus_in_GPa": 253}, "structure": {"cell": {"a": 4.487, "b": 6.839, "c": 11.786}, "sites": [["Fe", "4c", 0.0749, 0.25, 0.1271], ["Fe", "4c", 0.2518, 0.25, 0.9164], ["Fe", "4c", 0.2528, 0.25, 0.7044], ["Fe", "8d", 0.0714, 0.0661, 0.311], ["Fe", "8d", 0.2501, 0.5655, 0.0209], ["C", "4c", 0.4713, 0.25, 0.0631], ["C", "8d", 0.0309, 0.0278, 0.8446]], "relaxed_in": "r²SCAN+rVV10", "starting_structure": "a calculated one from the Materials Project"}, "notes_on_the_results": {"notes": ["Elastic constants in GPa (atoms relaxed under strains of about 2%, x along a and y in the plane of a and b): C₁₁ = 376, C₁₂ = 181, C₁₃ = 183, C₂₂ = 409, C₂₃ = 192, C₃₃ = 412, C₄₄ = 102, C₅₅ = 91.8, C₆₆ = 71.9.", "A polycrystal, by Hill's mean: bulk modulus 256 GPa, shear modulus 94.8 GPa, Young's modulus 253 GPa, Poisson's ratio 0.34.", "A strain moves atoms by up to 0.06 Å, so a constant may depend on the strain's size."]}, "run_times": {"this_calculation": ["Our DFT code, r²SCAN+rVV10 relaxation in a fixed cell for the elastic constants, 7 runs (40 atoms, 308 k-points, spin-polarised): from 9.6 min (3 steps) to 74 min (6 steps) on 16 vCPUs, summing to 3.8 h.", "Our DFT code, r²SCAN+rVV10 single point for the elastic constants (40 atoms, 308 k-points, spin-polarised): 3.2 min on 16 vCPUs (AMD EPYC).", "Together these used 62 vCPU-hours."]}}